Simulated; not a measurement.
{"formula": "Pd3Te2", "space_group": "Ibam", "property": "plasma frequency and Fermi velocity", "method": {"name": "r²SCAN", "program": "The DFT code and BoltzTraP2 26.3.1", "known_error": "In our tests on 28 metals, its plasma frequencies missed the measured ones by 13% in the median and were mostly too high, most of all in the magnets Fe and FeSn, at 1.7 and 2.6 times the measured."}, "notes": ["BoltzTraP2 interpolated the bands from 3263 irreducible k-points. The sums over the Fermi surface are at 300 K, without spin–orbit coupling. The plasma frequency is Drude's, unscreened. All electrons are taken to have one mean free path λ, which isn't calculated. Correlations that make electrons heavier are left out."], "structure": {"cell": {"a": 6.565, "b": 10.977, "c": 5.554}, "sites": [["Pd", "4a", 0, 0, 0.25], ["Pd", "8j", 0.1493, 0.3904, 0], ["Te", "8j", 0.2509, 0.146, 0]], "relaxed_in": "r²SCAN", "starting_structure": "a calculated one from the Alexandria database"}, "values": {"plasma_frequency_eV": 4.15, "rms_fermi_velocity_1e5_m_per_s": 4.69, "resistivity_times_mean_free_path_1e-16_ohm_m2": 14.3, "lowest_plasma_frequency_eV": 3.58, "highest_plasma_frequency_eV": 4.64, "resistivity_times_mean_free_path_along_best_axis_1e-16_ohm_m2": 11.1, "resistivity_times_mean_free_path_along_worst_axis_1e-16_ohm_m2": 19.2}, "ground_state": {"method": "r²SCAN", "program": "dft", "energy_above_hull_meV_per_atom": 60, "magnetic_order": "none"}, "notes_on_the_results": {"notes": ["The plasma frequency is 4.64 eV along c, 4.15 along b and 3.58 along a, with a root mean square of 4.15. On their own k-mesh, these sums have 0.60 states per eV and atom at the Fermi level.", "The resistivity times λ is 11.1 × 10⁻¹⁶ Ω m² along c, 14.9 along b and 19.2 along a, with a harmonic mean of 14.3.", "The remaining notes are on the crystal's structure and ground state.", "The crystal lies 60 meV per atom above another structure of this formula, one from OQMD in space group R32."]}, "run_times": {"this_property": ["r²SCAN single point with band energies, 12 runs (10 atoms, 240 k-points): from 9 s (bands at 77 k-points) to 41 s (bands at 1,088 k-points) on 16 vCPUs (AMD EPYC), summing to 4.3 min.", "BoltzTraP2, band interpolation and Boltzmann transport, 4 runs (10 atoms, 7 bands): from 5 s (77 irreducible k-points) to 8 s (1,124 irreducible k-points) on 4 vCPUs (AMD EPYC), summing to 24 s.", "BoltzTraP2, band interpolation and Boltzmann transport (10 atoms, 7 bands, 3,263 irreducible k-points): 44 s on 32 vCPUs (AMD EPYC).", "Together these used 95 vCPU-minutes."]}}